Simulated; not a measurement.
{"material": "amorphous Sb₁₅Te₈₅", "family": "chalcogenide glasses", "design": {"Ge": 0, "As": 0, "Sb": 15, "Si": 0, "Ga": 0, "chalcogens": {"Te": 100}}, "nominal_atomic_percent": {"Sb": 15, "Te": 85.0}, "method": "One small cell of this glass, which a learned potential quenched from the melt. r²SCAN-D3 in the DFT code relaxed the atoms without spin, in a cell whose volume the potential had set, and HSE06 was run on the result. A gap lies between a cell's highest filled and lowest empty levels at Γ. The gap without tail states leaves about four orbitals per hundred atoms out of each band. The formation energy is from the elements' crystals, with no correction. The quench is many orders of magnitude faster than any real melt's, and the glass has no hydrogen or pores, so a deposited film may be denser or lighter. This composition may crystallise or unmix when it is really melted. In tests r²SCAN-D3 lowered the potential's resting cells by 20 to 75 meV/atom, so the potential's structures are approximate. No glass with Sb and without Ge was compared with measurements. In such selenides this potential has given Sb four Se at 2.72 Å, where measured Ge–Ga–Sb–Se glasses have three at 2.58 Å, so this network may be its artefact.", "check_against_measurements": "None of these values has been checked against measurements.", "atoms_in_the_cell": {"Sb": 12, "Te": 68}, "shows_crystalline_order": false, "formation_energy_ev_per_atom": 0.077, "r2scan_gap_ev": 0.182, "r2scan_gap_without_tail_states_ev": 0.614, "hse06_gap_ev": 0.3, "hse06_gap_without_tail_states_ev": 0.806, "relaxation": {"converged": true, "steps": 18, "energy_change_ev": -3.511, "largest_force_left_ev_per_angstrom": 0.044}, "structure_from_the_learned_potential": {"cubic_cell_side_angstrom": 14.048, "positions_angstrom": {"Sb": [[6.645, 12.169, 9.273], [12.053, 7.544, 4.044], [4.873, 2.523, 12.321], [9.381, 2.089, 13.044], [2.258, 12.25, 10.303], [7.769, 11.36, 0.445], [4.509, 10.705, 2.76], [12.563, 13.754, 13.486], [8.037, 10.971, 5.5], [13.024, 10.218, 4.835], [12.458, 6.723, 8.027], [3.485, 5.175, 4.436]], "Te": [[7.219, 3.381, 6.004], [2.706, 6.122, 1.708], [11.207, 6.245, 12.874], [5.42, 10.352, 7.337], [12.337, 3.816, 2.333], [7.606, 8.149, 4.316], [8.788, 4.587, 10.162], [13.439, 7.686, 0.966], [9.568, 4.04, 2.536], [1.092, 1.004, 7.784], [3.698, 7.4, 8.654], [8.874, 10.193, 11.998], [5.439, 5.714, 0.763], [8.081, 13.715, 6.839], [5.812, 13.076, 13.041], [8.733, 0.382, 10.831], [3.194, 12.377, 0.71], [12.543, 10.06, 7.615], [6.676, 12.553, 3.167], [2.918, 2.576, 0.568], [10.042, 13.996, 0.742], [0.314, 6.292, 5.343], [4.186, 1.109, 3.207], [0.631, 13.442, 5.502], [7.154, 8.345, 8.515], [4.887, 8.193, 4.754], [12.218, 2.184, 12.232], [11.816, 0.543, 5.103], [5.851, 9.282, 0.728], [12.705, 3.901, 8.648], [4.76, 0.396, 5.954], [1.295, 4.278, 12.955], [9.064, 1.85, 4.284], [7.288, 7.768, 12.046], [0.86, 10.647, 12.478], [10.413, 7.092, 10.242], [8.627, 6.216, 14.029], [1.785, 8.843, 2.111], [1.749, 9.114, 5.56], [0.261, 6.786, 11.375], [13.632, 13.314, 9.38], [6.154, 4.462, 3.623], [10.059, 3.316, 8.063], [5.645, 5.357, 7.739], [6.789, 2.222, 9.833], [10.341, 6.737, 6.166], [4.908, 10.895, 11.39], [1.337, 9.392, 8.33], [13.001, 3.642, 5.034], [0.815, 12.049, 2.252], [2.04, 0.21, 12.366], [3.523, 3.529, 7.424], [6.643, 1.94, 0.369], [9.347, 10.013, 8.028], [12.04, 10.058, 0.549], [13.866, 0.602, 1.877], [1.985, 2.709, 3.916], [3.226, 12.049, 5.872], [1.886, 5.292, 9.005], [12.676, 9.613, 11.066], [10.816, 13.552, 7.517], [4.957, 5.373, 12.028], [4.603, 0.083, 9.163], [2.498, 8.358, 11.97], [11.094, 12.054, 11.007], [1.497, 2.534, 10.742], [9.855, 9.388, 2.24], [10.458, 11.69, 3.901]]}}, "structure_relaxed_by_dft": {"cubic_cell_side_angstrom": 14.048, "positions_angstrom": {"Sb": [[6.584, 12.512, 9.224], [11.826, 7.44, 4.232], [4.647, 2.404, 12.529], [9.312, 2.026, 13.286], [2.559, 12.195, 10.433], [7.481, 11.435, 0.722], [4.191, 10.829, 2.887], [12.463, 13.638, 13.931], [7.905, 11.223, 5.592], [13.042, 10.085, 4.928], [12.825, 6.576, 8.051], [3.63, 5.269, 4.328]], "Te": [[7.697, 3.897, 5.406], [2.446, 6.015, 1.718], [11.574, 5.683, 12.801], [5.254, 10.617, 7.408], [12.41, 3.521, 2.104], [7.606, 8.353, 4.728], [8.961, 4.249, 10.696], [13.019, 7.33, 0.518], [9.628, 3.705, 1.937], [0.862, 1.321, 7.81], [3.974, 7.251, 7.735], [8.604, 10.524, 12.189], [5.458, 6.044, 0.367], [7.943, 0.051, 6.537], [5.672, 13.412, 13.344], [8.636, 0.13, 11.048], [2.821, 12.751, 0.856], [12.968, 9.759, 7.866], [6.354, 12.607, 3.381], [2.584, 2.871, 0.55], [9.766, 13.813, 0.92], [0.056, 5.981, 5.094], [4.155, 1.163, 3.5], [0.309, 13.477, 5.803], [7.347, 8.796, 8.669], [4.893, 8.508, 4.729], [12.137, 2.009, 12.547], [11.722, 0.284, 5.137], [5.426, 9.489, 0.75], [12.571, 3.606, 8.321], [4.348, 0.593, 6.281], [1.077, 4.155, 12.649], [8.764, 1.765, 3.916], [7.697, 7.934, 11.84], [1.604, 10.251, 12.577], [11.004, 7.095, 10.434], [8.311, 6.352, 0.046], [1.758, 8.709, 2.237], [1.678, 8.897, 5.158], [0.861, 6.748, 10.706], [13.346, 12.906, 8.922], [6.154, 4.716, 3.135], [9.828, 3.709, 8.13], [6.45, 5.897, 7.756], [6.979, 2.197, 10.168], [10.406, 7.0, 6.669], [5.105, 11.104, 11.34], [1.688, 9.491, 8.218], [12.51, 3.597, 4.993], [0.481, 11.974, 2.269], [1.621, 13.962, 12.456], [4.742, 3.662, 7.151], [6.437, 1.822, 0.656], [9.384, 10.647, 8.239], [11.413, 9.562, 0.103], [13.541, 0.637, 2.337], [2.091, 2.859, 4.1], [3.19, 12.149, 5.949], [2.587, 4.846, 8.648], [13.13, 9.341, 11.258], [10.507, 13.799, 7.704], [5.049, 5.132, 11.805], [4.453, 0.343, 9.374], [3.046, 7.965, 11.871], [11.763, 11.844, 11.024], [1.895, 2.492, 10.538], [9.481, 9.227, 2.149], [10.304, 11.391, 3.863]]}}, "run_times": ["a learned potential's quench at 0.5 K/ps in LAMMPS, 4 melts to a run, 4 runs (400 atoms): 5,331 to 6,943 s each on 4 vCPUs (AMD EPYC).", "a learned potential's quench of 6 small cells in LAMMPS (80 atoms): 369 s on 4 vCPUs (AMD EPYC).", "r²SCAN-D3 relaxation, 6 runs (80 atoms): 99 to 396 s each on 16 vCPUs (AMD EPYC, Intel Xeon).", "r²SCAN-D3 single point, 6 runs (80 atoms): 9 to 39 s each on 16 vCPUs (AMD EPYC, Intel Xeon).", "HSE06 single point, 6 runs (80 atoms): 27 to 55 s each on 16 vCPUs (AMD EPYC, Intel Xeon)."]}